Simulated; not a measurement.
{"formula": "CaLa3Sb4", "space_group": "Pm-3m", "property": "relaxed structure and formation energy", "method": {"name": "r²SCAN+rVV10", "program": "our DFT code"}, "notes": ["A learned potential took the relaxation's first steps, and DFT finished it. No distortion of lower symmetry was looked for, except any that an order of spins or orbitals brings, so the crystal may be unstable against one.", "The values with spin–orbit coupling rest on a further run, with no atom moved. All the others leave it out. In our tests on six compounds, our DFT code and VASP differed by 0.01 eV per atom on average in the coupling's effect on the formation energy.", "The hull is built from a list of measured and predicted phases of these elements, in the same method. Most of those were relaxed by a learned potential and then loosely by DFT, which in a few left the potential's cell as it was.", "The states at the Fermi level are averaged over about 0.1 eV.", "A label such as Sb1 counts that element's sites, in the structure's order.", "The formation energy is relative to fcc Ca, double hcp La and rhombohedral Sb.", "Our list of phases has no other structure of this formula, so none was compared."], "values": {"formation_energy_eV_per_atom": -1.338, "energy_above_hull_meV_per_atom": 74, "cohesive_energy_eV_per_atom": 4.6, "band_gap_eV": 0.0, "states_at_fermi_level_per_eV_per_atom": 0.6, "unenhanced_sommerfeld_coefficient_mJ_per_K2_per_mol_of_atoms": 1.41, "density_g_per_cm3": 5.71, "volume_Å3_per_atom": 34.31, "magnetic_order": "none", "formation_energy_with_spin_orbit_eV_per_atom": -1.35, "band_gap_with_spin_orbit_eV": 0.0, "states_at_fermi_level_with_spin_orbit_per_eV_per_atom": 0.49, "dimensions_of_bonding": 3, "is_polar": false, "nearest_neighbours_Å": {"Ca–Sb": 3.25, "La–Sb": 3.25}, "neighbours": {"Ca": "6 Sb at 3.25 Å [octahedron]", "La": "6 Sb at 3.25 Å [octahedron]", "Sb1": "6 La at 3.25 Å [octahedron]", "Sb2": "2 Ca at 3.25 Å and 4 La at 3.25 Å"}, "lowest_mixture_of_other_formulas": [{"formula": "LaSb", "space_group": "Fm-3m", "share_of_atoms": 0.75, "formation_energy_eV_per_atom": -1.52, "structure_is_from": "the Materials Project"}, {"formula": "CaSb", "space_group": "P-62m", "share_of_atoms": 0.25, "formation_energy_eV_per_atom": -1.09, "structure_is_by_analogy": true}], "energy_above_that_mixture_meV_per_atom": 74}, "structure": {"cell": {"a": 6.499}, "sites": [["Ca", "1a", 0, 0, 0], ["La", "3c", 0, 0.5, 0.5], ["Sb", "1b", 0.5, 0.5, 0.5], ["Sb", "3d", 0.5, 0, 0]], "relaxed_in": "r²SCAN+rVV10", "before_relaxation": {"source": "a calculated one from the Alexandria database", "space_group": "Pm-3m", "cell": {"a": 6.519}, "sites": [["Ca", "1a", 0, 0, 0], ["La", "3c", 0, 0.5, 0.5], ["Sb", "1b", 0.5, 0.5, 0.5], ["Sb", "3d", 0.5, 0, 0]]}}, "notes_on_the_results": {"notes": ["No lower state came from starting with parallel or opposed spins."], "on_the_method": {"known_error": "On compounds with a large volume per atom in our tests, it missed measured formation enthalpies by 0.06 eV per atom and volumes by 1.7% on average. Its competing phases and elements may have used any of our builds. Put on one zero, their energies agreed within 0.13 meV per atom in nine of ten, but about one magnetic run in fifty ended in another state."}}, "run_times": {"relaxation_and_ground_state": ["The learned potential PET-MAD, first guess at the structure, which DFT may not use (8 atoms): 7 s on 4 vCPUs (Intel Xeon).", "Our DFT code, r²SCAN+rVV10 single point, 7 runs (8 atoms): from 9 s to 17 s (both of those: 128 k-points, spin-polarised, light settings) on 4 vCPUs, summing to 83 s.", "Our DFT code, r²SCAN+rVV10 single point, 2 runs (16 atoms, spin-polarised, light settings): 8 s (4×4×4 k-mesh) and 12 s (64 k-points) on 16 vCPUs (AMD EPYC).", "Our DFT code, r²SCAN+rVV10 relaxation (8 atoms, 128 k-points, 3 steps): 11 s on 4 vCPUs (AMD EPYC).", "Our DFT code, r²SCAN+rVV10 single point with band energies (8 atoms, 256 k-points, bands at 48 k-points): 19 s on 4 vCPUs (Intel Xeon).", "Our DFT code, r²SCAN+rVV10 single point with density of states (8 atoms, 5×5×5 k-mesh, 10×10×10 k-mesh for the density of states): 14 s on 4 vCPUs (AMD EPYC).", "Our DFT code, r²SCAN+rVV10+SOC single point with density of states (8 atoms, 5×5×5 k-mesh, 10×10×10 k-mesh for the density of states): 15 s on 16 vCPUs (AMD EPYC).", "Together these used 18 vCPU-minutes."]}}